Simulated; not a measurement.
{"formula": "LaBr2Cl", "space_group": "P2_1/m", "property": "electric field gradients and quadrupole couplings", "method": {"name": "r²SCAN+rVV10", "program": "dft", "known_error": "In our tests on 74 crystals, 83 quadrupole couplings of various elements lay typically 10% from the measured ones, and within 25% four times in five, though small ones can be far off."}, "notes": ["The gradients are for atoms at rest. Vzz is the tensor's principal value of largest size. A coupling is the size of eQVzz/h, for the isotope's tabulated quadrupole moment Q (Stone, IAEA, INDC(NDS)-0833, 2021). A site's number counts its element's sites in the structure's order.", "The remaining notes are on the crystal's structure and ground state.", "The gap of a halide in r²SCAN+rVV10 is typically 25 to 35% too narrow, by our tests."], "structure": {"cell": {"a": 7.571, "b": 4.458, "c": 7.746, "beta": 116.61}, "sites": [["La", "2e", 0.1643, 0.25, 0.3326], ["Br", "2e", 0.1259, 0.25, 0.9106], ["Br", "2e", 0.5724, 0.25, 0.7071], ["Cl", "2e", 0.8167, 0.25, 0.4116]], "relaxed_in": "r²SCAN+rVV10", "starting_structure": "a calculated one from the Open Quantum Materials Database"}, "values": {"sites": {"La": {"Vzz_1e21_V_per_m2": -3.17, "asymmetry": 0.75, "isotope": "139La", "quadrupole_coupling_size_MHz": 15.8, "highest_NQR_line_MHz": 3.18}, "Br1": {"Vzz_1e21_V_per_m2": -7.7, "asymmetry": 0.61, "isotope": "79Br", "quadrupole_coupling_size_MHz": 57.5, "highest_NQR_line_MHz": 30.5}, "Br2": {"Vzz_1e21_V_per_m2": -7.84, "asymmetry": 0.6, "isotope": "79Br", "quadrupole_coupling_size_MHz": 58.5, "highest_NQR_line_MHz": 31.0}, "Cl": {"Vzz_1e21_V_per_m2": -4.54, "asymmetry": 0.44, "Vzz_axis": "at 72° to its shortest bond (to La)", "isotope": "35Cl", "quadrupole_coupling_size_MHz": 8.97, "highest_NQR_line_MHz": 4.63}}}, "ground_state": {"method": "r²SCAN+rVV10", "program": "dft", "energy_above_hull_meV_per_atom": 0, "magnetic_order": "none"}, "notes_on_the_results": {"notes": ["By Löwdin's projections, Cl's p orbital along the axis of Vzz holds 1.87 electrons, and the two across it 1.78 each on average. These counts move charge from anions to cations, so they compare only between sites with like neighbours, and to about 0.03 electron. In our tests an imbalance of under 0.2 electron followed the gradient poorly."]}, "run_times": {"this_property": ["r²SCAN+rVV10 single point with electric field gradients (8 atoms, 180 k-points): 24 s on 4 vCPUs (Intel Xeon).", "r²SCAN+rVV10 single point (8 atoms, 180 k-points): 42 s on 4 vCPUs (Intel Xeon).", "Together these used 4.4 vCPU-minutes."]}}